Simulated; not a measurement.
{"formula": "PtAu2In2Bi2", "space_group": "C2/m", "property": "electric field gradients and quadrupole couplings", "method": {"name": "r²SCAN+rVV10", "program": "dft", "known_error": "These runs use's own PAW data, which differ from the ground state's."}, "notes": ["Spin–orbit coupling is left out, which can move the gradients at and beside Pt, Au, In and Bi. In our tests it moved some heavy elements' by next to nothing, and Bi's in Bi₂Se₃ by over half.", "We haven't compared a gradient at Pt with measurement, so the known error doesn't cover it."], "caution": "Some of these results are doubtful; see the notes after them.", "structure": {"cell": {"a": 13.316, "b": 4.298, "c": 6.861, "beta": 120.94}, "sites": [["Pt", "2a", 0, 0, 0], ["Au", "4i", 0.2493, 0, 0.2563], ["In", "4i", 0.386, 0, 0.7235], ["Bi", "4i", 0.1109, 0, 0.7496]], "relaxed_in": "r²SCAN+rVV10", "starting_structure": "a calculated one from the Alexandria database"}, "values": {"sites": {"Pt": {"Vzz_1e21_V_per_m2": -10.4, "asymmetry": 0.53}, "Au": {"Vzz_1e21_V_per_m2": -18.9, "asymmetry": 0.34, "isotope": "197Au", "quadrupole_coupling_size_MHz": 250, "highest_NQR_line_MHz": 128}, "In": {"Vzz_1e21_V_per_m2": 17.0, "asymmetry": 0.31, "isotope": "115In", "quadrupole_coupling_size_MHz": 318, "highest_NQR_line_MHz": 52.5}, "Bi": {"Vzz_1e21_V_per_m2": -21.0, "asymmetry": 0.14, "Vzz_axis": "at 19° to its shortest bond (to Pt)", "isotope": "209Bi", "quadrupole_coupling_size_MHz": 215, "highest_NQR_line_MHz": 35.7}}}, "ground_state": {"method": "r²SCAN+rVV10", "program": "dft", "energy_above_hull_meV_per_atom": 38, "magnetic_order": "none"}, "notes_on_the_results": {"notes": ["The gradients are for atoms at rest. Vzz is the tensor's principal value of largest size. A coupling is the size of eQVzz/h, for the isotope's tabulated quadrupole moment Q (Stone, IAEA, INDC(NDS)-0833, 2021, and for Bi arXiv:2503.19488).", "By Löwdin's projections in the DFT code, Bi's p orbital along the axis of Vzz holds 1.10 electrons, and the two across it 1.05 each on average. These counts move charge from anions to cations, so they compare only between sites with like neighbours, and to about 0.03 electron. In our tests an imbalance of under 0.2 electron followed the gradient poorly.", "The gradient at Pt is what is left of large parts that cancel.", "The gradient at Au is less sure than the known error says. Those of linear gold(I) were 11 to 38% too small, and those of square-planar gold(III) up to 1.9 mm/s off, most of all where the measured one is near zero.", "At Pt, Au and In, a coarser mesh of k-points may change the gradient by up to a quarter, or by 0.04 × 10²¹ V/m² where it is small.", "The remaining notes are on the crystal's structure and ground state.", "The crystal's relaxation began in space group P-1 with 7 atoms in the primitive cell, and ended within 0.03 Å of the higher symmetry of space group C2/m."]}, "run_times": {"this_property": ["r²SCAN+rVV10 single point with electric field gradients (7 atoms, 2,304 k-points): 1.7 min on 16 vCPUs (Intel Xeon).", "r²SCAN+rVV10 single point with electric field gradients on a coarser k-mesh as a check (7 atoms, 1,170 k-points): 35 s on 16 vCPUs (Intel Xeon).", "r²SCAN+rVV10 single point (7 atoms, 560 k-points): 28 s on 16 vCPUs (AMD EPYC).", "Together these used 44 vCPU-minutes."]}}